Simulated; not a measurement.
{"formula": "K3Pu3SnS8", "space_group": "R-3m", "property": "relaxed structure and formation energy", "method": {"name": "r²SCAN+rVV10", "program": "dft", "known_error": "On compounds of Pa to Cm in our tests, with or without rVV10, it missed over 50 measured formation enthalpies by 0.07 to 0.08 eV per atom and 147 volumes by 2.2% on average."}, "notes": ["A learned potential took the relaxation's first steps, and DFT finished it. No distortion of lower symmetry was looked for, except any that an order of spins or orbitals brings, so the crystal may be unstable against one.", "The values with spin–orbit coupling rest on a further run, with no atom moved and the spins started along c. All the others leave it out. With Pa to Cm we haven't tested the coupling's effect on the formation energy against measurement, and it can differ much between functionals and between programs.", "The hull is built from a list of measured and predicted phases of these elements, in the same method. Most of those were relaxed by a learned potential and then loosely by DFT, which in a few left the potential's cell as it was.", "In our tests the cohesive energies of Th to Cm missed by up to 1 eV per atom.", "The density takes Pu's mass number as 244.", "The states at the Fermi level are averaged over about 0.1 eV.", "A label such as S1 counts that element's sites, in the structure's order.", "Our list of phases has no other structure of this formula, so none was compared.", "A partly filled 5f shell has several states in r²SCAN, and a calculation can end in one that is up to 0.1 eV per atom above the lowest, with another gap and another ranking of the magnetic orders.", "The moments on plutonium are the spins alone, without the orbital moment, which opposes the spin and is usually as large or larger. The real moments on plutonium, and their order, may be quite different, or they may vanish. With five 5f electrons plutonium's real moment is about 1 μB at most, and with six it is zero, so a larger spin here doesn't mean a larger real moment.", "Plutonium has no stable isotope, so this crystal is radioactive.", "r²SCAN puts the filled 5f levels of plutonium too high and the empty ones too low, which can close a gap, and then makes its magnetic order unreliable.", "r²SCAN+rVV10 can give a metal moments that are too large, or that the real one lacks, and can choose the wrong order."], "caution": "Some of these results are doubtful; see the notes after them.", "structure": {"cell": {"a": 8.094, "c": 21.984}, "sites": [["K", "9d", 0.5, 0, 0.5], ["Pu", "9e", 0.5, 0, 0], ["Sn", "3a", 0, 0, 0], ["S", "6c", 0, 0, 0.2646], ["S", "18h", 0.1745, 0.8255, 0.6016]], "relaxed_in": "r²SCAN+rVV10", "before_relaxation": {"source": "a calculated one from the Alexandria database", "space_group": "R-3m", "cell": {"a": 8.17, "c": 22.108}, "sites": [["K", "9d", 0.5, 0, 0.5], ["Pu", "9e", 0.5, 0, 0], ["Sn", "3a", 0, 0, 0], ["S", "6c", 0, 0, 0.2667], ["S", "18h", 0.1666, 0.8334, 0.6025]]}}, "values": {"formation_energy_eV_per_atom": -1.663, "energy_above_hull_meV_per_atom": 28, "cohesive_energy_eV_per_atom": 4.46, "band_gap_eV": 0.0, "states_at_fermi_level_per_eV_per_atom": 0.44, "unenhanced_sommerfeld_coefficient_mJ_per_K2_per_mol_of_atoms": 1.05, "density_g_per_cm3": 4.89, "volume_Å3_per_atom": 27.72, "magnetic_order": "ferromagnetic", "kind_of_order_is_decided_in_this_method": false, "net_moment_μB_per_formula_unit": 14.63, "formation_energy_with_spin_orbit_eV_per_atom": -1.654, "band_gap_with_spin_orbit_eV": 0.0, "states_at_fermi_level_with_spin_orbit_per_eV_per_atom": 0.5, "dimensions_of_bonding": 3, "is_polar": false, "nearest_neighbours_Å": {"Sn–S": 2.65, "Pu–S": 2.78, "K–S": 3.18}, "neighbours": {"K": "6 S (2 at 3.18 and 4 at 3.19 Å) [KS₆ octahedron, angles 74 to 106°]", "Pu": "6 S (2 at 2.78 and 4 at 2.79 Å) [PuS₆ octahedron, angles 81 to 99°]", "Sn": "6 S at 2.65 Å [SnS₆ octahedron, angles 86 to 94°]", "S1": "3 Pu at 2.78 Å and 3 K at 3.18 Å", "S2": "1 Sn at 2.65 Å, 2 Pu at 2.79 Å and 2 K at 3.19 Å"}, "lowest_mixture_of_other_formulas": [{"formula": "KPuS2", "space_group": "R-3m", "share_of_atoms": 0.533, "formation_energy_eV_per_atom": -1.972, "structure_is_by_analogy": true}, {"formula": "K2Sn2S5", "space_group": "C2/c", "share_of_atoms": 0.3, "formation_energy_eV_per_atom": -0.933, "structure_is_from": "the Materials Project"}, {"formula": "Pu2S3", "space_group": "Pnma", "share_of_atoms": 0.167, "formation_energy_eV_per_atom": -2.157, "structure_is_by_analogy": true}], "energy_above_that_mixture_meV_per_atom": 28}, "notes_on_the_results": {"notes": ["Another state ties with parallel spins, which are shown by convention.", "Through its 6 S, Pu shares edges with 4 Pu and 2 Sn. Through its 6 S, Sn shares edges with 6 Pu. That count leaves out K.", "The formation energy is relative to bcc K, distorted δ-Pu (not its usual form, antiferromagnetic in r²SCAN+rVV10, unlike the real metal), grey Sn and orthorhombic S₈.", "The magnetic order is undecided, since the lowest states are too close to rank with confidence."]}, "run_times": {"relaxation_and_ground_state": ["The learned potential PET-OMat, first guess at the structure, which DFT may not use (15 atoms): 7 s on 4 vCPUs (Intel Xeon).", "r²SCAN+rVV10 single point (15 atoms, 3×3×3 k-mesh, spin-polarised): 92 s on 4 vCPUs (Intel Xeon).", "r²SCAN+rVV10 single point, 11 runs (spin-polarised): from 24 s (15 atoms, 108 k-points, light settings) to 9.2 min (60 atoms, 64 k-points, light settings) on 16 vCPUs, summing to 26 min.", "r²SCAN+rVV10 relaxation (15 atoms, 100 k-points, spin-polarised, 7 steps): 6.2 min on 16 vCPUs (Intel Xeon).", "r²SCAN+rVV10 single point with band energies, 3 runs (15 atoms, 6×6×6 k-mesh, spin-polarised): from 63 s (bands at 15 k-points) to 1.8 min (bands at 65 k-points) on 16 vCPUs (Intel Xeon), summing to 4.0 min.", "r²SCAN+rVV10 single point with density of states (15 atoms, 4×4×4 k-mesh, 8×8×8 k-mesh for the density of states, spin-polarised): 61 s on 16 vCPUs (Intel Xeon).", "r²SCAN+rVV10+SOC single point with density of states (15 atoms, 4×4×4 k-mesh, 8×8×8 k-mesh for the density of states): 6.9 min on 16 vCPUs (Intel Xeon).", "Together these used 12 vCPU-hours."]}}